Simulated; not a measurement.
{"material": "amorphous SiO₂/largely crystalline HfO₂ with an oxide layer of 75% Sr and 25% Sc", "family": "dipole layers between amorphous silica and largely crystalline hafnia", "design": {"dopant": "Sc", "codopant": "Sr", "share": 75}, "added_cations_1e14_per_cm2": {"Sc": 1.81, "Sr": 5.44}, "method": "Learned potentials made this structure. NEP89 quenched the two films, and PET-MAD relaxed them, and then, with every mass set to 25 u, melted the middle of the stack at 5000 K, held it at 3200 K for 4.5 ps, cooled it to 1400 K in 9 ps and then to 100 K, and relaxed it. r²SCAN at 500 eV (PAW, Γ point, dipole correction) then relaxed it for up to 12 steps, towards 0.12 eV/Å. Atoms tagged 0 stayed where the potentials put them, and those tagged 2 moved as one body. The undoped stacks' and crystalline oxides' values were calculated beforehand in the DFT code, with the same PAW files. A threshold shift is the vacuum step of a blank, which is the same stack with a layer of HfO₂, less this stack's.", "check_against_measurements": "This method missed its check: for six elements, differences between mean shifts were 0.32 V off, where 0.25 was allowed and predicting no change gives 0.44. That supports a large change's direction, and not its size. The other quantities are unchecked. Measured with Sc alone, in other stacks: −0.05 V for a whole film of its oxide, with fixed charge taken out (Adachi et al., ECS Transactions 11(4), 157, 2007). Measured with Sr alone, in other stacks: the most negative of five caps of unknown dose (Kirsch et al., Applied Physics Letters, 2008), whose shifts were 0.25 to 0.6 V in size (Sivasubramani et al., VLSI Symposium 2007).", "limits": "There is no silicon channel, gate metal or fixed charge, and the layer was put at the interface by hand. The potentials have no explicit long-range electrostatics. PET-MAD's energies favour large dipoles more than r²SCAN's do, so it probably exaggerates differences between layers. The slab's free faces can set its gap. The melt's height is fixed by an assumed volume for each oxide, which the added thickness mostly repeats.", "note": "This is one small glass. Its step scatters from glass to glass by 0.6 to 1.2 V, depending on the layer, so only the mean of many is a prediction. A state's shares are as the DFT code divides it among the atoms, and another division would give other shares.", "zero_of_the_shifts": "The blank only adds HfO₂ to HfO₂, which should shift nothing, yet its vacuum step lies 0.26 ± 0.05 V from that of the stack with no layer, for an unknown cause. So the zero of these shifts is unsure by about that much, and those from the blank were mostly more negative than the measured ones.", "threshold_shift_of_all_cells_V": {"mean": -0.955, "standard_error": 0.077, "cells": 127, "mean_from_the_stack_with_no_layer": -0.691}, "r2SCAN": {"vacuum_step_hafnia_less_silica_eV": -0.75, "slab_gap_eV": 4.492, "highest_filled_state_shares": {"Si": 0.0, "O": 0.95, "Hf": 0.05, "Sr": 0.0, "Sc": 0.0}, "lowest_empty_state_shares": {"Si": 0.0, "O": 0.41, "Hf": 0.57, "Sr": 0.0, "Sc": 0.01}, "threshold_shift_V": -1.163, "largest_force_left_eV_per_angstrom": 0.075, "dopants": {"Sc": {"effective_coordination_number": 4.99, "oxygen_bond_angstrom": 2.088, "share_of_its_oxygens_on_Si": 0.33, "share_of_its_oxygens_on_Hf": 0.67}, "Sr": {"effective_coordination_number": 5.77, "oxygen_bond_angstrom": 2.542, "share_of_its_oxygens_on_Si": 0.69, "share_of_its_oxygens_on_Hf": 0.41}}, "Si_O_Si_bridges": 42, "oxygens_on_one_Si": 14, "O_O_bonds": 0}, "structure_from_the_learned_potentials": {"cell_angstrom": [10.5, 10.5, 29.0], "elements": "Si Si O O O O Si Si O Si Si Si O O Si O O O O O Si Si Si O Si Si O O Si Si O Si O O O O O Si Si O O O O O O O O O O O Si O Si O O O Si O O O Si O O O O O O O O Si Si O O O O O O O O Hf Hf O Hf Hf O O Hf O O Hf Hf O O O Hf O O O O O O O Hf O O Hf Hf Hf Hf O O Hf Hf O O O Hf Hf O O O O O O Hf O O Hf Hf O O O O Hf O O Hf O O O Hf O Hf O O Sr Sr Sr O O Sr Sc O Sr O O Sc Sr O O O", "tags": "01010001011101111101010101100000111011110001101110110101101000011001101012222211222222211221121212121111111222211221222111212212121221111122111111111111111111111", "positions_angstrom": [[0.085, 1.847, 6.358], [0.966, 8.075, 9.38], [5.733, 1.923, 9.02], [10.009, 3.544, 12.876], [9.48, 2.924, 5.727], [9.494, 8.159, 6.298], [8.336, 3.964, 6.353], [0.744, 9.618, 14.932], [6.788, 7.422, 6.068], [2.854, 3.538, 11.29], [5.997, 0.665, 10.023], [6.922, 0.838, 16.567], [6.843, 3.628, 5.779], [3.685, 8.612, 12.19], [4.874, 8.798, 11.151], [4.058, 4.79, 11.708], [6.343, 8.488, 11.785], [0.534, 9.35, 13.293], [8.656, 5.58, 6.249], [8.892, 8.235, 12.704], [0.212, 9.227, 6.649], [0.318, 3.519, 11.491], [4.4, 2.756, 8.625], [1.51, 2.356, 11.321], [8.275, 7.118, 6.73], [8.79, 7.387, 9.763], [0.906, 8.752, 10.926], [4.267, 8.167, 5.286], [3.259, 9.254, 6.037], [3.869, 7.798, 8.405], [1.657, 8.867, 5.925], [5.261, 3.991, 6.04], [3.69, 2.614, 12.502], [7.979, 6.612, 10.919], [5.669, 7.402, 17.814], [4.216, 2.88, 5.415], [6.99, 10.077, 9.358], [8.298, 0.112, 10.351], [7.481, 7.4, 12.288], [3.478, 3.218, 9.828], [1.594, 2.156, 5.809], [10.28, 0.24, 6.162], [2.362, 7.375, 8.833], [4.721, 7.947, 9.766], [7.351, 2.05, 15.637], [8.092, 7.309, 8.35], [8.751, 1.346, 9.405], [4.701, 10.423, 10.691], [6.219, 3.525, 13.216], [3.715, 9.208, 7.607], [4.719, 3.876, 12.911], [1.926, 3.587, 15.421], [5.203, 6.975, 5.966], [7.033, 6.621, 13.583], [8.313, 3.641, 7.934], [1.566, 4.669, 11.436], [10.035, 9.186, 11.939], [0.012, 2.103, 7.959], [10.338, 6.906, 9.544], [4.516, 6.73, 7.405], [3.172, 1.799, 6.086], [5.078, 5.465, 5.34], [3.427, 1.845, 7.697], [8.974, 8.967, 10.283], [9.874, 3.572, 10.138], [3.462, 0.288, 5.529], [4.916, 3.97, 7.652], [8.147, 0.677, 17.817], [7.056, 0.972, 11.262], [9.313, 2.744, 8.828], [3.394, 4.232, 15.616], [0.502, 9.185, 8.267], [10.126, 2.786, 16.359], [4.379, 4.288, 21.901], [1.902, 2.533, 23.658], [4.711, 6.038, 23.712], [9.961, 2.531, 23.713], [1.902, 6.036, 23.659], [6.555, 9.918, 15.967], [9.432, 6.078, 18.113], [3.268, 9.535, 22.185], [7.151, 9.537, 23.657], [5.856, 7.784, 23.287], [0.605, 4.28, 23.288], [4.379, 0.786, 21.902], [1.851, 7.786, 21.7], [0.604, 7.782, 23.287], [5.734, 2.532, 19.837], [8.888, 5.737, 16.089], [0.607, 0.781, 23.288], [8.519, 9.534, 22.185], [2.87, 1.17, 17.82], [5.722, 6.032, 19.966], [9.631, 0.783, 21.9], [4.322, 2.65, 18.339], [7.101, 7.782, 21.7], [5.652, 4.385, 18.012], [1.902, 9.533, 23.658], [0.441, 9.51, 19.738], [7.153, 6.037, 23.66], [0.356, 7.811, 17.825], [5.748, 1.171, 17.708], [6.928, 4.307, 19.619], [4.322, 3.084, 16.247], [8.272, 2.389, 20.002], [1.65, 7.836, 19.615], [1.606, 4.434, 19.653], [3.268, 6.038, 22.186], [5.854, 0.784, 23.288], [4.71, 9.534, 23.712], [7.149, 2.533, 23.657], [1.713, 6.88, 16.437], [9.634, 9.497, 18.21], [9.962, 6.032, 23.71], [1.851, 4.285, 21.702], [8.315, 9.618, 19.947], [8.518, 2.531, 22.186], [8.519, 6.032, 22.185], [4.708, 2.538, 23.714], [2.92, 9.596, 19.97], [3.007, 2.412, 20.08], [2.926, 7.565, 18.035], [9.629, 4.28, 21.902], [0.67, 5.256, 17.286], [3.268, 2.537, 22.185], [7.101, 0.784, 21.701], [0.49, 2.787, 19.38], [5.854, 4.286, 23.289], [9.421, 2.409, 18.206], [7.099, 4.286, 21.702], [8.438, 4.204, 18.186], [1.851, 0.787, 21.701], [9.63, 7.783, 21.898], [6.836, 7.784, 19.487], [5.782, 9.542, 19.534], [3.0, 6.11, 20.101], [6.828, 0.728, 19.629], [3.07, 4.266, 18.343], [4.38, 7.786, 21.899], [9.961, 9.532, 23.712], [1.758, 0.755, 19.549], [0.425, 6.06, 19.719], [4.348, 6.01, 18.449], [8.24, 6.065, 19.935], [0.298, 0.739, 17.94], [7.952, 7.991, 15.386], [2.517, 6.585, 12.758], [2.521, 0.351, 12.402], [1.09, 6.119, 14.699], [8.317, 7.866, 17.979], [8.1, 2.017, 13.213], [1.434, 1.83, 16.363], [1.433, 0.603, 14.864], [6.645, 4.408, 15.594], [1.946, 8.641, 15.459], [9.917, 9.486, 15.861], [10.476, 4.598, 15.358], [4.403, 9.492, 17.457], [4.098, 4.692, 14.207], [3.461, 5.729, 16.335], [9.425, 0.212, 11.696]]}, "structure_after_r2SCAN": {"cell_angstrom": [10.5, 10.5, 29.0], "elements": "Si Si O O O O Si Si O Si Si Si O O Si O O O O O Si Si Si O Si Si O O Si Si O Si O O O O O Si Si O O O O O O O O O O O Si O Si O O O Si O O O Si O O O O O O O O Si Si O O O O O O O O Hf Hf O Hf Hf O O Hf O O Hf Hf O O O Hf O O O O O O O Hf O O Hf Hf Hf Hf O O Hf Hf O O O Hf Hf O O O O O O Hf O O Hf Hf O O O O Hf O O Hf O O O Hf O Hf O O Sr Sr Sr O O Sr Sc O Sr O O Sc Sr O O O", "tags": "01010001011101111101010101100000111011110001101110110101101000011001101012222211222222211221121212121111111222211221222111212212121221111122111111111111111111111", "positions_angstrom": [[0.085, 1.847, 6.358], [0.97, 8.058, 9.342], [5.733, 1.923, 9.02], [10.107, 3.942, 12.847], [9.48, 2.924, 5.727], [9.494, 8.159, 6.298], [8.336, 3.964, 6.353], [0.886, 9.968, 14.706], [6.788, 7.422, 6.068], [2.87, 3.664, 11.195], [6.042, 0.648, 9.954], [7.161, 1.24, 16.175], [6.843, 3.628, 5.779], [3.817, 8.746, 12.215], [4.945, 8.848, 11.112], [4.1, 4.925, 11.362], [6.439, 8.542, 11.677], [0.643, 9.557, 13.123], [8.656, 5.58, 6.249], [8.973, 8.336, 12.634], [0.212, 9.227, 6.649], [0.364, 3.714, 11.444], [4.4, 2.756, 8.625], [1.514, 2.518, 11.413], [8.275, 7.118, 6.73], [8.828, 7.389, 9.735], [0.946, 8.718, 10.87], [4.267, 8.167, 5.286], [3.259, 9.254, 6.037], [3.869, 7.798, 8.405], [1.657, 8.867, 5.925], [5.261, 3.991, 6.04], [3.797, 2.837, 12.397], [8.064, 6.615, 10.917], [5.956, 7.781, 17.344], [4.216, 2.88, 5.415], [7.019, 10.069, 9.26], [8.323, 0.096, 10.272], [7.572, 7.482, 12.226], [3.394, 3.144, 9.767], [1.594, 2.156, 5.809], [10.28, 0.24, 6.162], [2.362, 7.375, 8.833], [4.708, 7.938, 9.776], [7.599, 2.48, 15.286], [8.092, 7.309, 8.35], [8.704, 1.36, 9.335], [4.73, 10.434, 10.589], [6.395, 3.76, 12.752], [3.715, 9.208, 7.607], [4.878, 4.11, 12.57], [2.153, 3.999, 14.961], [5.203, 6.975, 5.966], [7.106, 6.746, 13.532], [8.313, 3.641, 7.934], [1.6, 4.822, 11.204], [10.118, 9.27, 11.854], [0.012, 2.103, 7.959], [10.355, 6.879, 9.484], [4.516, 6.73, 7.405], [3.172, 1.799, 6.086], [5.078, 5.465, 5.34], [3.427, 1.845, 7.697], [9.008, 8.976, 10.208], [9.842, 3.567, 10.158], [3.462, 0.288, 5.529], [4.916, 3.97, 7.652], [8.382, 1.051, 17.394], [7.084, 0.906, 11.209], [9.313, 2.744, 8.828], [3.628, 4.607, 15.212], [0.502, 9.185, 8.267], [10.393, 3.188, 15.975], [4.652, 4.68, 21.459], [2.175, 2.925, 23.216], [4.984, 6.43, 23.27], [10.234, 2.923, 23.271], [2.175, 6.427, 23.217], [6.758, 10.368, 15.49], [9.703, 6.452, 17.734], [3.541, 9.927, 21.743], [7.424, 9.928, 23.215], [6.129, 8.176, 22.845], [0.878, 4.672, 22.846], [4.652, 1.178, 21.46], [2.124, 8.178, 21.258], [0.877, 8.174, 22.845], [5.998, 2.928, 19.42], [9.164, 6.132, 15.73], [0.88, 1.173, 22.846], [8.792, 9.926, 21.743], [3.12, 1.549, 17.387], [5.984, 6.425, 19.527], [9.904, 1.174, 21.458], [4.574, 3.034, 17.927], [7.374, 8.173, 21.258], [5.915, 4.761, 17.575], [2.175, 9.925, 23.216], [0.72, 9.899, 19.333], [7.426, 6.429, 23.218], [0.606, 8.176, 17.444], [5.984, 1.552, 17.302], [7.188, 4.686, 19.183], [4.527, 3.433, 15.834], [8.536, 2.761, 19.572], [1.92, 8.224, 19.191], [1.863, 4.841, 19.2], [3.54, 6.429, 21.744], [6.127, 1.176, 22.846], [4.983, 9.926, 23.27], [7.422, 2.925, 23.215], [1.947, 7.226, 16.062], [9.893, 9.877, 17.825], [10.235, 6.424, 23.268], [2.124, 4.676, 21.26], [8.573, 10.02, 19.534], [8.791, 2.923, 21.744], [8.791, 6.424, 21.743], [4.981, 2.93, 23.272], [3.203, 9.988, 19.52], [3.28, 2.792, 19.638], [3.198, 7.933, 17.616], [9.902, 4.672, 21.46], [0.952, 5.611, 16.939], [3.541, 2.928, 21.743], [7.374, 1.176, 21.259], [0.764, 3.178, 18.94], [6.126, 4.678, 22.847], [9.677, 2.784, 17.797], [7.371, 4.678, 21.26], [8.706, 4.581, 17.786], [2.124, 1.178, 21.258], [9.902, 8.175, 21.456], [7.092, 8.169, 19.068], [6.047, 9.922, 19.082], [3.274, 6.493, 19.661], [7.08, 1.115, 19.209], [3.345, 4.658, 17.908], [4.653, 8.178, 21.457], [10.234, 9.924, 23.27], [2.022, 1.136, 19.12], [0.688, 6.459, 19.344], [4.621, 6.395, 18.01], [8.501, 6.445, 19.52], [0.549, 1.124, 17.532], [8.027, 8.33, 15.192], [2.6, 6.759, 12.397], [2.696, 0.517, 12.286], [1.265, 6.528, 14.334], [8.579, 8.244, 17.61], [8.223, 2.236, 12.936], [1.69, 2.256, 15.974], [1.516, 0.966, 14.522], [6.869, 4.826, 15.159], [2.133, 9.085, 15.25], [10.044, 9.853, 15.598], [10.657, 4.951, 14.916], [4.62, 9.877, 17.028], [4.377, 5.048, 13.822], [3.708, 6.107, 15.905], [9.494, 0.27, 11.544]]}, "run_times": ["melt and quench of 2 cells with the learned potential PET-MAD, 64 runs (161 atoms): 1,983 to 5,101 s each on 4 vCPUs (AMD EPYC, Intel Xeon).", "r²SCAN relaxation, 127 runs (161 atoms): 94 to 748 s each on 16 vCPUs (AMD EPYC, Intel Xeon).", "HSE06 single point, 4 runs (161 atoms): 388 to 964 s each on 16 vCPUs (AMD EPYC, Intel Xeon)."]}